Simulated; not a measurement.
{"formula": "LaCo2GaN", "space_group": "Cmcm", "property": "plasma frequency and Fermi velocity", "method": {"name": "r²SCAN", "program": "The DFT code and BoltzTraP2 26.3.1", "known_error": "In our tests on 28 metals, its plasma frequencies missed the measured ones by 13% in the median and were mostly too high, most of all in the magnets Fe and FeSn, at 1.7 and 2.6 times the measured."}, "notes": ["BoltzTraP2 interpolated the bands from 1435 irreducible k-points. The sums over the Fermi surface are at 300 K, without spin–orbit coupling. The plasma frequency is Drude's, unscreened. All electrons are taken to have one mean free path λ, which isn't calculated. Correlations that make electrons heavier are left out.", "These are the figures of the magnetic order that is given, and can change much with that order.", "The remaining notes are on the crystal's structure and ground state.", "r²SCAN can give a metal moments that are too large, or that the real one lacks, and can choose the wrong order.", "r²SCAN puts the magnetic metals Cr, Fe and Co too low in energy beside many of their compounds, so this crystal's energy above the hull may be too high."], "caution": "The crystal's structure or ground state is in some doubt; see the notes after the results.", "structure": {"cell": {"a": 3.916, "b": 11.087, "c": 6.882}, "sites": [["La", "4c", 0, 0.4445, 0.25], ["Co", "8f", 0, 0.1587, 0.0616], ["Ga", "4c", 0, 0.7249, 0.25], ["N", "4a", 0, 0, 0]], "relaxed_in": "r²SCAN", "starting_structure": "a calculated one from the Alexandria database"}, "values": {"plasma_frequency_eV": 1.78, "rms_fermi_velocity_1e5_m_per_s": 2.18, "resistivity_times_mean_free_path_1e-16_ohm_m2": 36.1, "lowest_plasma_frequency_eV": 1.38, "highest_plasma_frequency_eV": 2.02, "resistivity_times_mean_free_path_along_best_axis_1e-16_ohm_m2": 27.0, "resistivity_times_mean_free_path_along_worst_axis_1e-16_ohm_m2": 60.1}, "ground_state": {"method": "r²SCAN", "program": "dft", "energy_above_hull_meV_per_atom": 137, "magnetic_order": "antiferromagnetic"}, "notes_on_the_results": {"notes": ["The plasma frequency is 2.02 eV along b, 1.89 along c and 1.38 along a, with a root mean square of 1.78. On their own k-mesh, these sums have 0.38 states per eV and atom at the Fermi level.", "The resistivity times λ is 27.0 × 10⁻¹⁶ Ω m² along b, 33.9 along c and 60.1 along a, with a harmonic mean of 36.1.", "The remaining notes are on the crystal's structure and ground state.", "In its magnetic order, a distortion strains the crystal by up to 0.2% and shifts atoms by up to 0.02 Å, which is averaged out in the structure that is given."]}, "run_times": {"this_property": ["r²SCAN single point with band energies, 11 runs (20 atoms, 300 k-points, spin-polarised): from 50 s (bands at 78 k-points) to 2.2 min (bands at 320 k-points) on 16 vCPUs (AMD EPYC), summing to 20 min.", "BoltzTraP2, band interpolation and Boltzmann transport, 4 runs (20 atoms, 16 bands): from 3 s (78 irreducible k-points) to 11 s (1,435 irreducible k-points) on 4 vCPUs (Intel Xeon), summing to 22 s.", "Together these used 5.3 vCPU-hours."]}}